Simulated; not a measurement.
{"material": "Rh(111) on Ti-ended PbTiO₃(100) (tetragonal perovskite structure)", "family": "metal films on oxides and halides", "design": {"metal": "Rh(111)", "substrate": "PbTiO3(100):Ti"}, "interface": "Rh(111) on Ti-ended PbTiO₃(100) (tetragonal perovskite structure)", "metal_structure": "fcc", "model": "A clean film on a clean face, at 0 K. It is strained to a common cell with at least six of its atoms to a layer, and never to a smaller one or a multiple of that, even where the two lattices match, so it usually meets the face at many different sites. The work of adhesion is the work to part them, or twice the metal's surface energy if that is less. The contact angle follows from it by the Young–Dupré equation.", "method": "r²SCAN+rVV10 with PAW at 450 eV, in the DFT code. The learned potential PET-MAD searched for the face's reconstruction and the film's placing, and DFT relaxed the lowest that it found, with the ceramic's lower half held and the film's outer layers rigid. There is no dipole correction. Each material's crystal and surface energy, and an insulator's band edges, were calculated once beforehand, and aren't among this design's timed runs.", "check_against_measurements": {"summary": "The work of adhesion was compared with published wetting, mostly read at second hand (Harding 1970, Ogino 1973, Li 1992, Gladkikh 2015, and others). Nearly all is of liquid drops, whose works were divided by 0.78, the median ratio of the liquids' measured tensions to the calculated surface energies. On 46 pairs, changes were 0.73 J/m² off, against 0.84 for predicting none, but changes of substrate alone were no better than predicting none, and Fe, Co and Ni on silica came out about 1 J/m² too low. So the least change is supported only for a change of metal. A single contact angle, fitted to all pairs, does better, at 0.60. Pairs that reacted in the laboratory were left out, though some are allowed here, such as Ti on MgO. The angle was not scored, and the height and the barrier are unchecked. Three pairs that were found later, on Y₂O₃ and BaTiO₃, were missed by 0.4 to 0.6 J/m², and leave those figures nearly as they are. Only 16 of the listed crystals were compared, so the rest are unchecked, as are films of Sb, Bi and compounds.", "properties": {"work of adhesion": {"bar": "missed, with an error in a change of 0.73 J/m² where at most 0.45 was allowed, and 73% of signs right where 80% were needed", "least_change_taken_as_resolved": "0.8 J/m²"}}, "failed": {"a work of adhesion's change between two substrates": "an error in a change of 0.68 J/m², against a bar of 0.45 and 0.60 for predicting no change"}}, "known_limit": "The work to part is the strained film's, while the metal's surface energy is the unstrained one. The contact angle, the cap on the work of adhesion and any interface energy therefore mix the two, and may be biased where the strain changes the film's area by over 5%, as it does in this cell. The size of that bias wasn't calculated.", "warnings": ["This face's ending names its highest atoms, or an ionic crystal's highest cation, which needn't make up its whole outer plane.", "There is no Hubbard U, and no spin unless the metal is a magnet, so electrons that pass to the oxide's cations are poorly described.", "There is no spin–orbit coupling, which weakens the bonds of metallic bismuth, and lowers the conduction edge of a compound of lead or bismuth."], "work_of_adhesion_J_per_m2": 1.7, "work_to_part_J_per_m2": 1.7, "work_to_part_before_sides_relax_J_per_m2": 2.19, "work_to_part_by_PET_MAD_J_per_m2": 1.09, "given_back_as_sides_relax_J_per_m2": {"film": 0.12, "ceramic": 0.37}, "contact_angle_degrees": 111, "metal_surface_energy_J_per_m2": 2.67, "ceramic_surface_energy_mean_of_both_faces_J_per_m2": 1.07, "first_layer_above_highest_ceramic_atom_angstrom": 2.02, "first_layer_to_nearest_ceramic_atom": {"Rh–Ti": {"least_angstrom": 2.44, "mean_angstrom": 2.81, "film_atoms": 15, "film_atoms_near_the_least": 8, "near_means_within_angstrom": 0.35}, "Rh–O": {"least_angstrom": 2.1, "mean_angstrom": 2.38, "film_atoms": 15, "film_atoms_near_the_least": 10, "near_means_within_angstrom": 0.35}, "Rh–Pb": {"least_angstrom": 3.98, "mean_angstrom": 4.36, "film_atoms": 15, "film_atoms_near_the_least": 4, "near_means_within_angstrom": 0.35}}, "in_the_top_angstrom_of_a_cell_of_the_bare_face": "2 O and 1 Ti", "area_angstrom2": 98.0, "film_principal_strains": [0.049, 0.0021], "angle_as_laid_between_film_shortest_in_plane_bond_and_face_shortest_repeat_degrees": 31.1, "k_mesh": [3, 2, 1], "electron_barrier_with_HSE06_edges_eV": 1.12, "ceramic_HSE06_gap_on_its_mesh_eV": 2.93, "barrier_range_over_the_middle_atoms_eV": 0.19, "barrier_definition": "The bulk's HSE06 conduction edge, lined up on the electrostatic potential at the slab's middle atoms, less the slab's r²SCAN+rVV10 Fermi level. The range is the span of those atoms' line-ups. That span is between single sites of a thin, relaxed slab, and isn't the mean's error. In 173 test designs the innermost atoms alone moved the mean by at most about 0.25 eV.", "bulk_HSE06_and_r2SCAN_edges_seconds_on_16_CPUs": 9, "crystals": ["PbTiO₃ is indexed in P4mm, with a = 3.874 Å, c = 4.215 Å, as DFT relaxed it. It started from the Crystallography Open Database's entry 2107521, which PET-MAD relaxed first."], "structure_relaxed_by_PET_MAD": {"cell_angstrom": [[0.0, 8.43, 0.0], [-11.623, -4.215, 0.0], [0.0, 0.0, 29.417]], "elements": ["Ti", "Ti", "Ti", "Ti", "Ti", "Ti", "O", "O", "O", "O", "O", "O", "O", "O", "O", "O", "O", "O", "Pb", "Pb", "Pb", "Pb", "Pb", "Pb", "O", "O", "O", "O", "O", "O", "Ti", "Ti", "Ti", "Ti", "Ti", "Ti", "O", "O", "O", "O", "O", "O", "O", "O", "O", "O", "O", "O", "Pb", "Pb", "Pb", "Pb", "Pb", "Pb", "O", "O", "O", "O", "O", "O", "Ti", "Ti", "Ti", "Ti", "Ti", "Ti", "O", "O", "O", "O", "O", "O", "O", "O", "O", "O", "O", "O", "Pb", "Pb", "Pb", "Pb", "Pb", "Pb", "O", "O", "O", "O", "O", "O", "Rh", "Rh", "Rh", "Rh", "Rh", "Rh", "Rh", "Rh", "Rh", "Rh", "Rh", "Rh", "Rh", "Rh", "Rh", "Rh", "Rh", "Rh", "Rh", "Rh", "Rh", "Rh", "Rh", "Rh", "Rh", "Rh", "Rh", "Rh", "Rh", "Rh", "Rh", "Rh", "Rh", "Rh", "Rh", "Rh", "Rh", "Rh", "Rh", "Rh", "Rh", "Rh", "Rh", "Rh", "Rh", "Rh", "Rh", "Rh", "Rh", "Rh", "Rh", "Rh", "Rh", "Rh", "Rh", "Rh", "Rh", "Rh", "Rh", "Rh"], "positions_angstrom": [[-5.779, -2.01, 15.079], [-5.843, 2.208, 15.066], [-1.953, 6.346, 15.186], [-1.97, 2.47, 15.133], [-9.655, 2.127, 15.186], [-9.679, -1.75, 15.161], [-5.936, 4.648, 14.981], [-5.695, 0.439, 14.979], [-2.042, 4.547, 15.234], [-2.047, 0.66, 15.351], [-9.554, 0.326, 15.249], [-9.543, 4.866, 15.339], [-7.628, -1.538, 15.306], [-7.76, 2.481, 14.962], [-3.858, 6.712, 15.037], [-3.981, 2.681, 15.278], [0.009, 6.574, 15.359], [0.0, 2.641, 15.271], [-7.641, 0.029, 13.225], [-7.805, 4.262, 13.394], [-3.819, 0.029, 13.387], [-3.987, 4.252, 13.192], [0.007, -0.016, 13.308], [0.009, 4.269, 13.067], [-5.864, -1.622, 13.175], [-5.74, 2.597, 13.162], [-1.82, 6.833, 13.295], [-1.965, 2.592, 13.236], [-9.82, 2.612, 13.286], [-9.664, -1.617, 13.245], [-5.799, -1.956, 11.248], [-5.828, 2.251, 11.249], [-1.936, 6.514, 11.268], [-1.958, 2.247, 11.25], [-9.684, 2.297, 11.272], [-9.664, -1.966, 11.257], [-5.795, 4.707, 11.26], [-5.822, 0.486, 11.261], [-1.877, 4.742, 11.312], [-1.917, 0.489, 11.278], [-9.749, 0.526, 11.308], [-9.711, 4.705, 11.28], [-7.761, -1.587, 11.242], [-7.768, 2.597, 11.299], [-3.854, 6.818, 11.301], [-3.858, 2.635, 11.237], [-0.002, 6.904, 11.281], [0.0, 2.652, 11.303], [-7.749, -0.023, 9.332], [-7.749, 4.192, 9.332], [-3.874, -0.023, 9.332], [-3.874, 4.192, 9.332], [0.0, 8.407, 9.332], [0.0, 4.192, 9.332], [-5.812, -1.606, 9.332], [-5.812, 2.609, 9.332], [-1.937, 6.824, 9.332], [-1.937, 2.609, 9.332], [-9.686, 2.609, 9.332], [-9.686, -1.606, 9.332], [-5.812, -1.983, 7.343], [-5.812, 2.232, 7.343], [-1.937, 6.447, 7.343], [-1.937, 2.232, 7.343], [-9.686, 2.232, 7.343], [-9.686, -1.983, 7.343], [-5.81, 4.669, 7.339], [-5.81, 0.454, 7.339], [-1.935, 4.669, 7.339], [-1.935, 0.454, 7.339], [-9.684, 0.454, 7.339], [-9.684, 4.669, 7.339], [-7.748, -1.585, 7.377], [-7.748, 2.63, 7.377], [-3.874, 6.845, 7.377], [-3.874, 2.63, 7.377], [-11.623, 2.63, 7.377], [-11.623, -1.585, 7.377], [-7.752, -0.216, 5.5], [-7.752, 3.999, 5.5], [-3.878, -0.216, 5.5], [-3.878, 3.999, 5.5], [-0.003, 8.214, 5.5], [-0.003, 3.999, 5.5], [-5.811, -1.596, 5.501], [-5.811, 2.619, 5.501], [-1.937, 6.834, 5.501], [-1.937, 2.619, 5.501], [-9.686, 2.619, 5.501], [-9.686, -1.596, 5.501], [-4.658, -0.077, 17.461], [-4.512, 2.762, 17.334], [-6.945, 1.401, 17.511], [-9.286, 0.028, 17.406], [-11.593, -1.512, 17.359], [-2.27, 1.147, 17.426], [-4.611, 5.548, 17.506], [-6.886, 4.087, 17.444], [-9.253, 2.747, 17.571], [-11.599, 1.459, 17.439], [-2.242, 4.22, 17.392], [-7.058, -1.483, 17.363], [-9.247, -3.084, 17.422], [-11.587, 4.114, 17.528], [-2.332, 6.954, 17.588], [-3.104, -0.024, 19.641], [-2.985, 2.747, 19.555], [-5.361, 1.362, 19.57], [-7.718, -0.083, 19.594], [-10.009, -1.474, 19.541], [-12.332, -2.848, 19.578], [-3.048, 5.524, 19.647], [-5.333, 4.128, 19.563], [-7.655, 2.767, 19.627], [-10.023, 1.322, 19.626], [-12.307, -0.056, 19.532], [-5.415, -1.472, 19.568], [-7.706, 5.558, 19.579], [-10.039, 4.17, 19.656], [-12.354, 2.754, 19.649], [-1.466, -0.066, 21.73], [-1.466, 2.744, 21.73], [-3.79, 1.339, 21.73], [-6.115, -0.066, 21.73], [-8.44, -1.471, 21.73], [-10.764, -2.876, 21.73], [-1.466, 5.554, 21.73], [-3.79, 4.149, 21.73], [-6.115, 2.744, 21.73], [-8.44, 1.339, 21.73], [-10.764, -0.066, 21.73], [-3.79, 6.959, 21.73], [-6.115, 5.554, 21.73], [-8.44, 4.149, 21.73], [-10.764, 2.744, 21.73], [-4.565, -0.066, 23.917], [-4.565, 2.744, 23.917], [-6.89, 1.339, 23.917], [-9.215, -0.066, 23.917], [-11.539, -1.471, 23.917], [-2.241, 1.339, 23.917], [-4.565, 5.554, 23.917], [-6.89, 4.149, 23.917], [-9.215, 2.744, 23.917], [-11.539, 1.339, 23.917], [-2.241, 4.149, 23.917], [-6.89, -1.471, 23.917], [-9.215, -2.876, 23.917], [-11.539, 4.149, 23.917], [-2.241, 6.959, 23.917]]}, "structure_relaxed_by_DFT": {"cell_angstrom": [[0.0, 8.43, 0.0], [-11.623, -4.215, 0.0], [0.0, 0.0, 29.417]], "elements": ["Ti", "Ti", "Ti", "Ti", "Ti", "Ti", "O", "O", "O", "O", "O", "O", "O", "O", "O", "O", "O", "O", "Pb", "Pb", "Pb", "Pb", "Pb", "Pb", "O", "O", "O", "O", "O", "O", "Ti", "Ti", "Ti", "Ti", "Ti", "Ti", "O", "O", "O", "O", "O", "O", "O", "O", "O", "O", "O", "O", "Pb", "Pb", "Pb", "Pb", "Pb", "Pb", "O", "O", "O", "O", "O", "O", "Ti", "Ti", "Ti", "Ti", "Ti", "Ti", "O", "O", "O", "O", "O", "O", "O", "O", "O", "O", "O", "O", "Pb", "Pb", "Pb", "Pb", "Pb", "Pb", "O", "O", "O", "O", "O", "O", "Rh", "Rh", "Rh", "Rh", "Rh", "Rh", "Rh", "Rh", "Rh", "Rh", "Rh", "Rh", "Rh", "Rh", "Rh", "Rh", "Rh", "Rh", "Rh", "Rh", "Rh", "Rh", "Rh", "Rh", "Rh", "Rh", "Rh", "Rh", "Rh", "Rh", "Rh", "Rh", "Rh", "Rh", "Rh", "Rh", "Rh", "Rh", "Rh", "Rh", "Rh", "Rh", "Rh", "Rh", "Rh", "Rh", "Rh", "Rh", "Rh", "Rh", "Rh", "Rh", "Rh", "Rh", "Rh", "Rh", "Rh", "Rh", "Rh", "Rh"], "positions_angstrom": [[-5.824, -2.057, 15.054], [-5.825, 2.202, 15.037], [-1.946, 6.336, 15.144], [-1.985, 2.461, 15.083], [-9.657, 2.122, 15.123], [-9.697, -1.76, 15.11], [-6.118, 4.57, 15.112], [-5.549, 0.398, 15.172], [-1.975, 4.524, 15.157], [-2.083, 0.618, 15.226], [-9.62, 0.307, 15.154], [-9.517, 4.832, 15.224], [-7.654, -1.496, 15.226], [-7.743, 2.326, 14.872], [-3.904, 6.518, 15.027], [-3.97, 2.738, 15.211], [0.008, 6.598, 15.296], [-0.009, 2.588, 15.162], [-7.685, 0.01, 13.21], [-7.848, 4.22, 13.342], [-3.823, -0.013, 13.383], [-3.95, 4.239, 13.148], [-0.014, -0.001, 13.272], [-0.003, 4.252, 13.072], [-5.882, -1.657, 13.179], [-5.698, 2.543, 13.152], [-1.852, 6.842, 13.251], [-1.993, 2.582, 13.184], [-9.813, 2.638, 13.228], [-9.639, -1.626, 13.195], [-5.808, -1.966, 11.238], [-5.821, 2.23, 11.238], [-1.942, 6.509, 11.256], [-1.959, 2.229, 11.236], [-9.689, 2.288, 11.259], [-9.67, -1.977, 11.243], [-5.801, 4.694, 11.249], [-5.815, 0.463, 11.242], [-1.895, 4.73, 11.302], [-1.928, 0.464, 11.264], [-9.738, 0.51, 11.306], [-9.706, 4.688, 11.257], [-7.76, -1.597, 11.224], [-7.76, 2.577, 11.292], [-3.867, 6.801, 11.288], [-3.862, 2.618, 11.206], [-0.008, 6.876, 11.254], [-0.003, 2.621, 11.289], [-7.749, -0.023, 9.332], [-7.749, 4.192, 9.332], [-3.874, -0.023, 9.332], [-3.874, 4.192, 9.332], [0.0, 8.407, 9.332], [0.0, 4.192, 9.332], [-5.812, -1.606, 9.332], [-5.812, 2.609, 9.332], [-1.937, 6.824, 9.332], [-1.937, 2.609, 9.332], [-9.686, 2.609, 9.332], [-9.686, -1.606, 9.332], [-5.812, -1.983, 7.343], [-5.812, 2.232, 7.343], [-1.937, 6.447, 7.343], [-1.937, 2.232, 7.343], [-9.686, 2.232, 7.343], [-9.686, -1.983, 7.343], [-5.81, 4.669, 7.339], [-5.81, 0.454, 7.339], [-1.935, 4.669, 7.339], [-1.935, 0.454, 7.339], [-9.684, 0.454, 7.339], [-9.684, 4.669, 7.339], [-7.748, -1.585, 7.377], [-7.748, 2.63, 7.377], [-3.874, 6.845, 7.377], [-3.874, 2.63, 7.377], [-11.623, 2.63, 7.377], [-11.623, -1.585, 7.377], [-7.752, -0.216, 5.5], [-7.752, 3.999, 5.5], [-3.878, -0.216, 5.5], [-3.878, 3.999, 5.5], [-0.003, 8.214, 5.5], [-0.003, 3.999, 5.5], [-5.811, -1.596, 5.501], [-5.811, 2.619, 5.501], [-1.937, 6.834, 5.501], [-1.937, 2.619, 5.501], [-9.686, 2.619, 5.501], [-9.686, -1.596, 5.501], [-4.665, -0.008, 17.277], [-4.494, 2.8, 17.249], [-6.964, 1.423, 17.37], [-9.288, 0.052, 17.275], [-11.592, -1.512, 17.254], [-2.241, 1.171, 17.29], [-4.54, 5.583, 17.334], [-6.824, 4.184, 17.248], [-9.243, 2.774, 17.44], [-11.588, 1.466, 17.303], [-2.199, 4.236, 17.278], [-7.086, -1.459, 17.259], [-9.224, -3.072, 17.284], [-11.565, 4.139, 17.378], [-2.325, 6.996, 17.46], [-3.108, 0.003, 19.498], [-2.98, 2.759, 19.442], [-5.358, 1.39, 19.443], [-7.69, -0.054, 19.459], [-9.985, -1.461, 19.417], [-12.318, -2.846, 19.443], [-3.014, 5.535, 19.516], [-5.303, 4.167, 19.418], [-7.624, 2.8, 19.484], [-10.004, 1.337, 19.491], [-12.282, -0.046, 19.406], [-5.371, -1.451, 19.434], [-7.678, 5.564, 19.429], [-10.028, 4.199, 19.523], [-12.322, 2.766, 19.517], [-1.444, -0.045, 21.575], [-1.444, 2.765, 21.575], [-3.769, 1.36, 21.575], [-6.094, -0.045, 21.575], [-8.418, -1.45, 21.575], [-10.743, -2.855, 21.575], [-1.444, 5.575, 21.575], [-3.769, 4.17, 21.575], [-6.094, 2.765, 21.575], [-8.418, 1.36, 21.575], [-10.743, -0.045, 21.575], [-3.769, 6.98, 21.575], [-6.094, 5.575, 21.575], [-8.418, 4.17, 21.575], [-10.743, 2.765, 21.575], [-4.544, -0.045, 23.762], [-4.544, 2.765, 23.762], [-6.869, 1.36, 23.762], [-9.193, -0.045, 23.762], [-11.518, -1.45, 23.762], [-2.219, 1.36, 23.762], [-4.544, 5.575, 23.762], [-6.869, 4.17, 23.762], [-9.193, 2.765, 23.762], [-11.518, 1.36, 23.762], [-2.219, 4.17, 23.762], [-6.869, -1.45, 23.762], [-9.193, -2.855, 23.762], [-11.518, 4.17, 23.762], [-2.219, 6.98, 23.762]]}, "run_times": ["search of a film's placings with PET-MAD (150 atoms): 119 s on 16 vCPUs (AMD EPYC).", "r²SCAN+rVV10 relaxation of a slab, 5 runs (60 to 150 atoms): 83 to 574 s each on 16 vCPUs (AMD EPYC, Intel Xeon).", "r²SCAN+rVV10 levels of a slab (150 atoms): 139 s on 16 vCPUs (Intel Xeon)."]}